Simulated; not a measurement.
{"formula": "Cs2TeBr6", "space_group": "Fm-3m", "property": "relaxed structure and ground state", "method": {"name": "PBE", "program": "VASP 6.6.1", "in_general": "The crystal is relaxed with density functional theory in VASP, a plane-wave PAW code, using PBE, a GGA functional, with spin. DFT starts from a learned potential's guess (PET-MAD or PET-OMat) where that lies near the starting structure, and from the starting structure too where the guess goes far. A few collinear magnetic orders are tried wherever a moment survives, and the relaxation keeps the starting symmetry unless such an order lowers it. All this is at 0 K, for perfectly ordered crystals, without zero-point energy, spin–orbit coupling, a Hubbard U or long-range dispersion forces. VASP gives the energies, forces and stresses, and our own optimiser moves the atoms and the cell, with the stress corrected for the finite cutoff."}, "values": {"volume_Å3_per_atom": 40.35, "density_g_per_cm3": 3.99, "formation_energy_eV_per_atom": -1.111, "band_gap_eV": 2.16, "least_direct_gap_eV": 2.34, "magnetic_order": "none"}, "structure": {"cell": {"a": 11.325}, "sites": [["Cs", "8c", 0.25, 0.25, 0.25], ["Te", "4a", 0, 0, 0], ["Br", "24e", 0.242, 0, 0]], "relaxed_in": "PBE", "starting_structure": "a measured one from the Crystallography Open Database", "before_relaxation": {"space_group": "Fm-3m", "cell": {"a": 10.873}, "sites": [["Cs", "8c", 0.25, 0.25, 0.25], ["Te", "4a", 0, 0, 0], ["Br", "24e", 0.2486, 0, 0]]}}, "measured": ["Measured at an unlisted temperature: a = 10.873 Å (Zeitschrift für Naturforschung B 42, 1273, 1987; COD 7222860). The relaxed volume is 13.0% larger. In the measured cell, the relaxed fractional coordinates put every atom within 0.08 Å of its measured place."], "notes_on_the_results": {"notes": ["Relaxed Cs₂TeBr₆: space group Fm-3m, 9 atoms in the primitive cell, 40.35 Å³ per atom, 3.99 g/cm³", "Neighbours: Cs has 12 Br at 4.01 Å [CsBr₁₂ cuboctahedron]. Te has 6 Br at 2.74 Å [TeBr₆ octahedron]. Br has 1 Te at 2.74 Å and 4 Cs at 4.01 Å.", "Formation energy: −1.111 eV per atom, from bcc Cs (space group Im-3m), trigonal Te (space group P3_121) and solid Br₂ (space group Cmce).", "Magnetism: no moments survive from a start with parallel spins.", "Band gap (PBE): 2.16 eV, indirect, from W to L. The least direct gap is 2.34 eV, at L."]}, "run_times": {"this_calculation": ["VASP, PBE single point (9 atoms, 16 k-points, spin-polarised, light settings): 27 s on 16 vCPUs (Intel Xeon).", "The learned potential PET-OMat, finite-difference Hessian to precondition DFT's relaxation, 2 runs (9 atoms): 11 to 12 s each on 4 vCPUs (AMD EPYC).", "VASP, PBE relaxation, 2 runs (9 atoms): 29 s (16 k-points, 4 steps) and 53 s (4×4×4 k-mesh, 3 steps) on 16 vCPUs.", "VASP, PBE single point with band energies (9 atoms, 3×3×3 k-mesh, bands at 43 k-points): 44 s on 16 vCPUs (Intel Xeon).", "Together these used 42 vCPU-minutes."]}}